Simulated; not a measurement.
{"formula": "Y5P4S", "space_group": "I4/m", "property": "electron–phonon coupling and superconductivity", "method": {"name": "Harmonic phonons and their coupling to the electrons by linear response in r²SCAN, without spin–orbit coupling, and then the isotropic Eliashberg equations, with an assumed μ* of 0.13, the conventional value (arXiv:cond-mat/9604124), which we take at the phonons' root mean square energy", "program": "dft", "known_error": "In our tests on 39 superconductors it gave 0.3 to 5.5 times the measured transition temperature, and typically 1.3 times, on 20 its λ was typically 1.5 times the value inferred from experiment, and a few metals that hardly superconduct, or don't, got transitions of up to 12 K."}, "notes": ["The mesh of phonons stands for a supercell 11 Å wide. The electrons' smearing of 0.4 eV, with which the phonons were calculated, can hide a weak charge-density wave. For the sums over the Fermi surface, the phonons and their coupling were interpolated onto a much denser mesh.", "A transition temperature of zero means that none was found down to 0.1 K."], "values": {"electron_phonon_coupling_lambda": 0.16, "lambda_by_the_element_that_moves": {"Y": 0.08, "P": 0.07, "S": 0.01}, "three_lowest_branches_share_of_lambda_percent": 9, "most_strongly_coupled_share_of_the_zone_that_gives_half_of_lambda_percent": 39, "superconducting_temperature_K": 0.0, "superconducting_temperature_at_other_mu_star_K": {"0.10": 0, "0.16": 0}, "superconducting_temperature_anisotropic_K": 0.0, "sommerfeld_coefficient_with_phonon_enhancement_mJ_per_K2_per_mol_of_formula_units": 4.8, "states_of_both_spins_at_fermi_level_per_eV_per_atom": 0.18, "plasma_energy_eV": 3.6, "root_mean_square_fermi_speed_1e6_m_per_s": 0.8, "coupling_weighted_logarithmic_mean_phonon_energy_meV": 25, "coupling_weighted_root_mean_square_phonon_energy_meV": 28, "lambda_times_mean_square_phonon_energy_meV2": 130, "phonon_energy_below_which_half_of_lambda_lies_meV": 30, "highest_phonon_energy_meV": 40}, "structure": {"cell": {"a": 8.939, "c": 5.646}, "sites": [["Y", "2a", 0, 0, 0], ["Y", "8h", 0.1961, 0.3983, 0], ["P", "8h", 0.1005, 0.7015, 0], ["S", "2b", 0, 0, 0.5]], "relaxed_in": "r²SCAN", "starting_structure": "a calculated one from the Alexandria database"}, "ground_state": {"method": "r²SCAN", "program": "dft", "energy_above_hull_meV_per_atom": 0, "magnetic_order": "none"}, "notes_on_the_results": {"notes": ["With an eighth of the points on the mesh for the Fermi surface, λ comes out within 1%. The full mesh's density of states is within 3% of the converged one. The phonons' own mesh wasn't refined."]}, "run_times": {"this_property": ["r²SCAN single point, 2 runs (10 atoms): 5 s (45 k-points) and 17 s (384 k-points) on 4 vCPUs (Intel Xeon).", "r²SCAN relaxation (10 atoms, 180 k-points, 2 steps): 6 s on 16 vCPUs (Intel Xeon).", "r²SCAN DFPT electron–phonon coupling with its ground state, Boltzmann resistivity and Eliashberg equations (10 atoms, 6×6×6 k-mesh, 2×2×2 q-mesh, 16×16×16 fine k- and q-mesh): 20 min on 60 vCPUs (Intel Xeon).", "Together these used 20 vCPU-hours."]}}